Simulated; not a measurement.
{"material": "amorphous SiO₂/largely crystalline HfO₂ with an oxide layer of Pm, at 10.9×10¹⁴ cations/cm²", "family": "thinner and thicker dipole layers between amorphous silica and largely crystalline hafnia", "design": {"dopant": "Pm", "codopant": null, "share": 50, "cations": 12}, "added_cations_1e14_per_cm2": {"Pm": 10.88}, "method": "Learned potentials made this structure. NEP89 quenched the two films, and PET-MAD relaxed them, and then, with every mass set to 25 u, melted the middle of the stack at 5000 K, held it at 3200 K for 4.5 ps, cooled it to 1400 K in 9 ps and then to 100 K, and relaxed it. r²SCAN in our DFT code at 500 eV (PAW, Γ point, dipole correction) then relaxed it for up to 12 steps, towards 0.12 eV/Å. Atoms tagged 0 stayed where the potentials put them, and those tagged 2 moved as one body. The undoped stacks' and crystalline oxides' values were calculated beforehand in our DFT code, with the same PAW files. A threshold shift is the vacuum step of a blank, which is the same stack with a layer of HfO₂, less this stack's. The learned potential is poor for open 4f shells, so it melted La in place of Pm, and only the DFT relaxation tells the two apart. There Pm is trivalent, with its 4f electrons held in the core, so their levels are left out of the gap. The blank's layer has as many cations as this one. What HSE06 adds to the blank is taken from a blank with eight. No cell was tested for whether bonds still join the silica to the hafnia.", "check_against_measurements": "At this dose the method failed its check. With La, Al and Y, mean shifts from the blank were 0.37 V off, where predicting no shift gives 0.29, though the three came out in the measured order. From the stack with no layer, which wasn't the check's zero, they were 0.20 V off. The measured values were interpolated or scaled from other doses, and the other elements and quantities are unchecked at this one. No measured shift was compared for Pm.", "limits": "There is no silicon channel, gate metal or fixed charge, and the layer was put at the interface by hand. The potentials have no explicit long-range electrostatics. PET-MAD's energies favour large dipoles more than r²SCAN's do, so it probably exaggerates differences between layers. The slab's free faces can set its gap. The melt's height is fixed by an assumed volume for each oxide, which the added thickness mostly repeats.", "note": "This is one small glass. Its step scatters from glass to glass by 0.6 to 1.2 V, depending on the layer, so only the mean of many is a prediction. A state's shares are as our DFT code divides it among the atoms, and another division would give other shares.", "caution": "Some of these results are doubtful; see the notes after them.", "zero_of_the_shifts": "The blank only adds HfO₂ to HfO₂, which should shift nothing, yet its vacuum step lies 0.41 ± 0.05 V from that of the stack with no layer, for an unknown cause. So the zero of these shifts is unsure by about that much, and those from the blank were mostly more negative than the measured ones.", "threshold_shift_of_all_cells_V": {"mean": -0.833, "standard_error": 0.078, "cells": 128, "mean_from_the_stack_with_no_layer": -0.423}, "r2SCAN": {"vacuum_step_hafnia_less_silica_eV": -0.629, "slab_gap_eV": 3.883, "highest_filled_state_shares": {"O": 0.96, "Si": 0.01, "Hf": 0.0, "Pm": 0.02}, "lowest_empty_state_shares": {"O": 0.57, "Si": 0.11, "Hf": 0.0, "Pm": 0.32}, "threshold_shift_V": -1.353, "largest_force_left_eV_per_angstrom": 0.068, "dopants": {"Pm": {"effective_coordination_number": 5.74, "oxygen_bond_angstrom": 2.38, "share_of_its_oxygens_on_Si": 0.53, "share_of_its_oxygens_on_Hf": 0.55}}, "Si_O_Si_bridges": 36, "oxygens_on_one_Si": 24, "O_O_bonds": 0}, "structure_from_the_learned_potentials": {"cell_angstrom": [10.5, 10.5, 31.0], "elements": "O O O O Si O Si O O O O O Si O O Si Si Si O Si Si O O O Si O Si O O Si O O O Si O O O O O Si Si O O Si O O O O O Si Si O O O O O O Si Si O Si O O O Si Si O O Si O O Si O O Hf Hf O O O O O O O O O Hf Hf O Hf O Hf Hf Hf Hf O O Hf O Hf O O O O O O O O Hf Hf O Hf Hf Hf O O O Hf O O O O O O Hf O Hf O O O O O O Hf Hf O O O Hf O O O O Hf Hf Pm Pm O O Pm O O O O Pm Pm Pm O Pm O O Pm Pm O O O O O Pm Pm O O Pm O O", "tags": "101100001101111010111001000011101101111100010001011101000000111001010010112112121122211212111222212212111212222211222221211211111212212111122212111111111111111111111111111111", "positions_angstrom": [[5.372, 6.193, 10.38], [8.443, 6.073, 8.009], [8.105, 6.652, 17.557], [5.468, 9.864, 12.276], [9.724, 2.888, 8.49], [2.887, 0.908, 8.195], [4.263, 3.494, 7.163], [10.034, 6.24, 5.999], [0.832, 9.274, 10.232], [7.266, 1.548, 16.578], [4.219, 4.968, 6.496], [7.25, 7.145, 12.032], [3.466, 1.733, 9.49], [2.829, 6.483, 10.744], [2.264, 9.403, 13.03], [7.697, 0.242, 6.02], [6.332, 3.08, 12.765], [8.454, 5.959, 6.376], [9.0, 0.239, 11.674], [10.306, 6.074, 12.243], [6.632, 5.839, 11.353], [3.634, 6.554, 8.358], [2.22, 6.694, 6.193], [7.074, 2.913, 14.262], [1.938, 1.7, 7.108], [7.77, 4.581, 5.786], [6.352, 8.117, 6.28], [4.83, 7.526, 6.136], [7.651, 5.08, 10.292], [5.25, 9.867, 10.686], [10.087, 2.52, 12.121], [3.028, 2.708, 6.407], [8.898, 8.756, 9.137], [8.94, 5.576, 9.494], [8.655, 2.882, 7.303], [7.344, 2.369, 11.695], [10.403, 5.184, 16.147], [4.896, 2.425, 12.862], [2.362, 2.202, 10.566], [8.839, 1.84, 11.356], [7.491, 9.409, 8.663], [9.236, 10.458, 5.577], [0.541, 7.594, 8.094], [7.959, 1.858, 15.163], [6.641, 9.567, 5.548], [3.904, 3.24, 8.755], [10.012, 4.357, 9.125], [6.714, 9.834, 9.993], [6.643, 8.289, 7.863], [4.067, 7.043, 9.917], [7.643, 8.111, 16.879], [3.498, 5.174, 17.943], [7.672, 0.173, 7.654], [1.875, 7.538, 14.981], [0.144, 10.117, 7.861], [0.609, 8.67, 5.693], [5.844, 3.1, 6.992], [0.024, 8.908, 8.942], [0.727, 7.261, 6.494], [7.322, 1.73, 5.468], [1.225, 8.4, 13.771], [9.879, 6.314, 10.622], [4.357, 8.635, 10.071], [1.306, 0.767, 5.936], [0.179, 10.134, 6.231], [4.124, 4.37, 16.529], [0.671, 2.4, 7.909], [8.798, 9.087, 17.527], [3.73, 6.478, 6.76], [7.495, 7.1, 5.734], [4.554, 0.778, 10.181], [7.357, 3.101, 6.374], [2.272, 4.132, 20.21], [4.93, 5.396, 21.784], [7.394, 7.226, 25.104], [3.534, 2.055, 20.29], [0.462, 8.616, 19.032], [8.542, 1.976, 25.532], [7.336, 2.084, 20.888], [8.868, 3.727, 23.719], [4.458, 10.009, 15.538], [1.11, 9.732, 16.533], [3.291, 5.472, 25.529], [0.894, 3.723, 23.526], [0.855, 8.975, 25.484], [3.773, 8.822, 20.087], [1.407, 10.465, 18.352], [8.543, 8.974, 25.532], [0.643, 3.637, 21.365], [6.142, 3.728, 23.519], [0.724, 0.362, 21.503], [6.352, 0.314, 21.177], [3.844, 5.496, 19.963], [7.394, 3.726, 25.105], [3.297, 8.979, 25.528], [6.101, 8.977, 25.473], [4.733, 8.978, 23.999], [8.15, 4.111, 17.73], [9.985, 8.976, 24.01], [3.296, 1.976, 25.528], [9.35, 5.456, 13.382], [3.613, 3.726, 23.711], [2.249, 10.152, 20.427], [7.484, 4.979, 20.578], [4.96, 7.187, 19.588], [3.618, 7.226, 23.719], [4.849, 3.602, 19.877], [4.733, 1.978, 23.998], [7.397, 0.225, 25.105], [0.852, 1.977, 25.487], [9.985, 1.977, 24.011], [2.147, 3.724, 25.109], [0.502, 7.207, 20.677], [4.762, 0.376, 19.827], [8.866, 7.229, 23.714], [6.096, 5.477, 25.476], [2.147, 7.226, 25.109], [6.144, 7.224, 23.517], [0.896, 7.229, 23.525], [10.411, 5.514, 21.747], [3.616, 0.229, 23.712], [3.278, 9.212, 18.142], [1.341, 1.416, 14.25], [2.151, 0.226, 25.11], [8.865, 7.291, 20.093], [8.846, 5.354, 19.103], [10.441, 9.346, 14.236], [4.93, 1.946, 21.901], [2.021, 2.003, 21.56], [0.849, 5.48, 25.477], [0.32, 6.008, 18.883], [8.539, 5.479, 25.528], [4.73, 5.476, 24.001], [6.212, 3.641, 21.396], [6.101, 1.979, 25.472], [4.98, 9.062, 21.739], [10.206, 0.446, 19.701], [0.018, 0.578, 15.422], [2.537, 7.131, 20.534], [8.869, 0.226, 23.719], [0.895, 0.225, 23.529], [6.144, 0.225, 23.519], [8.926, 9.312, 19.659], [9.981, 5.479, 24.004], [1.884, 4.629, 10.137], [6.726, 7.212, 21.296], [0.361, 7.53, 12.666], [4.751, 2.921, 16.852], [0.906, 0.432, 11.73], [9.403, 2.611, 15.328], [6.15, 8.598, 17.169], [10.033, 3.623, 19.647], [7.316, 0.047, 19.23], [7.979, 5.153, 15.576], [3.883, 0.561, 13.704], [5.218, 0.676, 17.396], [5.112, 5.528, 15.924], [4.13, 7.795, 16.339], [2.658, 4.118, 15.775], [0.228, 1.468, 17.329], [8.556, 1.995, 18.605], [8.017, 9.025, 13.072], [2.624, 1.651, 18.542], [9.175, 1.992, 9.72], [7.944, 7.748, 15.306], [1.055, 5.007, 12.179], [10.388, 8.963, 21.687], [1.298, 3.856, 17.786], [0.202, 7.471, 16.841], [6.281, 4.687, 12.463], [8.459, 0.432, 14.581], [0.702, 3.836, 14.208], [10.048, 1.993, 21.936], [7.72, 9.342, 21.36]]}, "structure_after_r2SCAN": {"cell_angstrom": [10.5, 10.5, 31.0], "elements": "O O O O Si O Si O O O O O Si O O Si Si Si O Si Si O O O Si O Si O O Si O O O Si O O O O O Si Si O O Si O O O O O Si Si O O O O O O Si Si O Si O O O Si Si O O Si O O Si O O Hf Hf O O O O O O O O O Hf Hf O Hf O Hf Hf Hf Hf O O Hf O Hf O O O O O O O O Hf Hf O Hf Hf Hf O O O Hf O O O O O O Hf O Hf O O O O O O Hf Hf O O O Hf O O O O Hf Hf Pm Pm O O Pm O O O O Pm Pm Pm O Pm O O Pm Pm O O O O O Pm Pm O O Pm O O", "tags": "101100001101111010111001000011101101111100010001011101000000111001010010112112121122211212111222212212111212222211222221211211111212212111122212111111111111111111111111111111", "positions_angstrom": [[5.525, 6.32, 10.142], [8.443, 6.073, 8.009], [7.955, 6.83, 17.061], [5.45, 9.924, 12.248], [9.724, 2.888, 8.49], [2.887, 0.908, 8.195], [4.263, 3.494, 7.163], [10.034, 6.24, 5.999], [0.786, 9.322, 10.238], [7.08, 1.776, 16.314], [4.219, 4.968, 6.496], [7.285, 7.294, 11.866], [3.412, 1.749, 9.497], [2.986, 6.369, 10.777], [2.251, 9.6, 12.731], [7.697, 0.242, 6.02], [6.16, 3.276, 12.557], [8.454, 5.959, 6.376], [8.819, 0.323, 11.529], [10.323, 6.156, 12.057], [6.677, 5.975, 11.229], [3.634, 6.554, 8.358], [2.22, 6.694, 6.193], [6.854, 3.129, 14.056], [1.938, 1.7, 7.108], [7.77, 4.581, 5.786], [6.352, 8.117, 6.28], [4.83, 7.526, 6.136], [7.727, 5.096, 10.308], [5.197, 9.877, 10.656], [9.896, 2.572, 12.093], [3.028, 2.708, 6.407], [8.891, 8.76, 9.121], [8.97, 5.601, 9.463], [8.655, 2.882, 7.303], [7.185, 2.506, 11.525], [10.26, 5.377, 15.799], [4.713, 2.649, 12.557], [2.264, 2.241, 10.517], [8.671, 1.925, 11.278], [7.491, 9.409, 8.663], [9.236, 10.458, 5.577], [0.541, 7.594, 8.094], [7.763, 2.069, 14.898], [6.641, 9.567, 5.548], [3.904, 3.24, 8.755], [10.012, 4.357, 9.125], [6.657, 9.854, 9.957], [6.643, 8.289, 7.863], [4.112, 7.046, 9.887], [7.533, 8.285, 16.366], [3.163, 5.455, 17.468], [7.672, 0.173, 7.654], [1.743, 7.922, 14.828], [0.144, 10.117, 7.861], [0.609, 8.67, 5.693], [5.844, 3.1, 6.992], [0.024, 8.908, 8.942], [0.727, 7.261, 6.494], [7.322, 1.73, 5.468], [1.179, 8.637, 13.487], [9.917, 6.455, 10.466], [4.296, 8.656, 10.058], [1.306, 0.767, 5.936], [0.179, 10.134, 6.231], [3.801, 4.709, 16.031], [0.671, 2.4, 7.909], [8.605, 9.264, 17.118], [3.73, 6.478, 6.76], [7.495, 7.1, 5.734], [4.474, 0.797, 10.225], [7.357, 3.101, 6.374], [2.051, 4.413, 19.709], [4.696, 5.718, 21.254], [7.16, 7.534, 24.554], [3.31, 2.366, 19.774], [0.257, 8.872, 18.599], [8.307, 2.284, 24.982], [7.105, 2.41, 20.318], [8.634, 4.036, 23.169], [4.227, 10.46, 15.228], [0.712, 9.949, 16.134], [3.057, 5.781, 24.979], [0.66, 4.032, 22.976], [0.62, 9.284, 24.934], [3.54, 9.107, 19.569], [1.2, 10.753, 17.873], [8.309, 9.282, 24.982], [0.427, 3.929, 20.851], [5.908, 4.036, 22.969], [0.493, 0.664, 20.972], [6.13, 0.604, 20.627], [3.599, 5.807, 19.446], [7.16, 4.034, 24.555], [3.063, 9.288, 24.978], [5.867, 9.286, 24.923], [4.499, 9.286, 23.449], [7.939, 4.316, 17.321], [9.751, 9.285, 23.46], [3.062, 2.285, 24.978], [9.305, 5.513, 13.118], [3.379, 4.034, 23.161], [2.034, 10.448, 19.929], [7.232, 5.332, 20.121], [4.748, 7.483, 19.062], [3.383, 7.535, 23.169], [4.615, 3.919, 19.348], [4.499, 2.286, 23.448], [7.162, 0.533, 24.555], [0.618, 2.286, 24.937], [9.75, 2.286, 23.461], [1.912, 4.033, 24.559], [0.282, 7.504, 20.217], [4.547, 0.678, 19.277], [8.632, 7.538, 23.164], [5.862, 5.785, 24.926], [1.912, 7.534, 24.559], [5.909, 7.533, 22.967], [0.661, 7.537, 22.975], [10.161, 5.789, 21.229], [3.382, 0.537, 23.162], [3.007, 9.46, 17.646], [1.278, 1.605, 13.912], [1.917, 0.534, 24.56], [8.606, 7.557, 19.622], [8.628, 5.599, 18.661], [10.376, 9.677, 13.642], [4.706, 2.245, 21.357], [1.788, 2.292, 21.034], [0.615, 5.789, 24.927], [0.114, 6.278, 18.436], [8.305, 5.787, 24.978], [4.496, 5.784, 23.451], [5.978, 3.956, 20.852], [5.866, 2.287, 24.922], [4.749, 9.358, 21.206], [9.982, 0.72, 19.181], [-0.173, 0.829, 15.008], [2.319, 7.426, 20.051], [8.635, 0.534, 23.169], [0.661, 0.534, 22.979], [5.91, 0.534, 22.969], [8.688, 9.57, 19.201], [9.746, 5.788, 23.454], [1.944, 4.635, 10.053], [6.438, 7.511, 20.755], [0.475, 7.528, 12.537], [4.566, 3.324, 16.348], [0.676, 0.55, 11.629], [9.2, 2.847, 14.981], [6.028, 8.756, 16.468], [9.83, 3.878, 19.142], [7.124, 0.342, 18.758], [8.05, 5.32, 15.187], [3.708, 0.791, 13.338], [4.945, 1.171, 16.949], [4.606, 5.959, 15.394], [3.928, 8.151, 15.908], [2.342, 4.285, 15.358], [0.077, 1.791, 16.88], [8.395, 2.25, 18.198], [7.805, 9.236, 12.855], [2.477, 1.927, 18.007], [9.145, 1.997, 9.679], [8.101, 7.936, 14.864], [0.987, 4.992, 11.957], [10.13, 9.275, 21.182], [1.073, 4.166, 17.39], [-0.02, 7.714, 16.518], [6.17, 4.886, 12.325], [8.25, 0.635, 14.314], [0.545, 3.927, 13.931], [9.815, 2.291, 21.395], [7.439, 9.584, 20.87]]}, "notes_on_the_results": {"known_limit": "Where our DFT code holds a lanthanide's 4f shell in the core, it uses pslibrary's PAW files with an added f projector. That projector was set by agreement with VASP, so a repeat in VASP isn't wholly independent. "}, "run_times": ["melt and quench of 2 cells with the learned potential PET-MAD, 64 runs (174 atoms): 4,081 to 6,000 s each on 4 vCPUs (AMD EPYC).", "r²SCAN relaxation in our DFT code, 128 runs (174 atoms): 169 to 997 s each on 16 vCPUs (AMD EPYC, Intel Xeon).", "HSE06 single point in our DFT code, 4 runs (174 atoms): 548 to 1,548 s each on 16 vCPUs (AMD EPYC, Intel Xeon)."]}